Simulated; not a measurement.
{"formula": "Cu2NiMn3(PO4)6", "space_group": "P1", "property": "magnetic ground state among collinear orders", "method": {"name": "r²SCAN+U (U = 3 eV on Cu, 2.4 eV on Ni and 1.7 eV on Mn)", "program": "dft", "known_error": "On oxides and halides with a U in our tests, it told rightly whether a magnet has a net moment or is an antiferromagnet in 158 of 184, missed measured ordered moments by 0.3 μB on average, and gave an order to 10 of 11 that really have none. Its competing phases and elements may have used any of our builds. Put on one zero, their energies agreed within 0.13 meV per atom in nine of ten, but about one magnetic run in fifty ended in another state."}, "notes": ["The moments are spins alone, and a site's is that within a sphere whose radius is about 0.4 of its atom's shortest bond.", "A label such as Cu1 counts that element's sites, in the structure's order.", "In our tests on ten oxides and oxychlorides of divalent Cu, the gap in r²SCAN with a U missed measured ones by 0.4 eV on average, and was from 1.0 too narrow to 0.4 too wide.", "Where Cu is beyond divalent, the gap and the moments can be false: r²SCAN with a U gave both to LaCuO₃, whose films are paramagnetic metals (Wang et al., arXiv:2504.07369, 2025).", "With a U, an order of the d orbitals can distort a crystal far more than it really does."], "caution": "Some of these results are doubtful; see the notes after them.", "values": {"magnetic_order": "antiferromagnetic", "kind_of_order_is_decided_in_this_method": false, "net_moment_μB_per_formula_unit": 0.0, "site_moments_μB": {"Cu1": [0.79, -0.79], "Cu2": [0.78, -0.78], "Ni": [1.72, -1.72], "Mn2": [2.52, -2.52], "Mn1": [2.48, -2.48], "Mn3": [2.57, -2.57], "O12": [0.03, -0.03], "O6": [0.04, -0.04], "O15": [0.05, -0.05], "O11": [0.03, -0.03], "O4": [0.06, -0.06], "O23": [0.04, -0.04], "O7": [0.04, -0.04]}, "list_of_orders": [{"order": "spins opposed in none of the Cu1–Ni pairs at 2.78 Å, none of the Cu1–Mn3 pairs at 2.89 Å, all of the Mn1–Mn3 pairs at 4.39 Å, none of the Cu2–Mn3 pairs at 4.81 Å and none of the Cu2–Ni pairs at 4.83 Å", "energy_meV_per_magnetic_atom": -2.1}, {"order": "the ground state's order (spins opposed in none of the Cu1–Ni pairs at 2.78 Å, none of the Cu1–Mn3 pairs at 2.89 Å, all of the Mn1–Mn3 pairs at 4.39 Å, all of the Cu2–Mn3 pairs at 4.81 Å and all of the Cu2–Ni pairs at 4.83 Å)", "energy_meV_per_magnetic_atom": -2.0}, {"order": "spins opposed in none of the Cu1–Ni pairs at 2.78 Å, all of the Cu1–Mn3 pairs at 2.89 Å, all of the Mn1–Mn3 pairs at 4.39 Å, none of the Cu2–Mn3 pairs at 4.81 Å and none of the Cu2–Ni pairs at 4.83 Å", "energy_meV_per_magnetic_atom": -1.7}, {"order": "spins opposed in all of the Cu1–Ni pairs at 2.78 Å, none of the Cu1–Mn3 pairs at 2.89 Å, all of the Mn1–Mn3 pairs at 4.39 Å, none of the Cu2–Mn3 pairs at 4.81 Å and all of the Cu2–Ni pairs at 4.83 Å", "energy_meV_per_magnetic_atom": -1.5}, {"order": "parallel spins", "energy_meV_per_magnetic_atom": 0}, {"order": "Cu opposed to Ni and Mn (spins opposed in all of the Cu1–Ni pairs at 2.78 Å, all of the Cu1–Mn3 pairs at 2.89 Å, none of the Mn1–Mn3 pairs at 4.39 Å, all of the Cu2–Mn3 pairs at 4.81 Å and all of the Cu2–Ni pairs at 4.83 Å)", "energy_meV_per_magnetic_atom": 1.2}]}, "structure": {"cell": {"a": 8.169, "b": 8.369, "c": 8.384, "alpha": 91.27, "beta": 119.14, "gamma": 119.14}, "sites": [["Cu", "1a", 0, 0, 0], ["Cu", "1a", 0.008, 0.5102, 0.5077], ["Ni", "1a", 0.2783, 0.1417, 0.8663], ["Mn", "1a", 0.2835, 0.6421, 0.3607], ["Mn", "1a", 0.7147, 0.3539, 0.6449], ["Mn", "1a", 0.7148, 0.8542, 0.1423], ["P", "1a", 0.2037, 0.7466, 0.9695], ["P", "1a", 0.2035, 0.9575, 0.4607], ["P", "1a", 0.4833, 0.5328, 0.7533], ["P", "1a", 0.5136, 0.4696, 0.2612], ["P", "1a", 0.7808, 0.0346, 0.5413], ["P", "1a", 0.7926, 0.2447, 0.0398], ["O", "1a", 0.0186, 0.5849, 0.7656], ["O", "1a", 0.0257, 0.952, 0.2628], ["O", "1a", 0.1475, 0.7467, 0.4121], ["O", "1a", 0.1748, 0.913, 0.9747], ["O", "1a", 0.177, 0.6578, 0.118], ["O", "1a", 0.181, 0.9787, 0.6231], ["O", "1a", 0.3121, 0.2782, 0.1004], ["O", "1a", 0.3188, 0.5787, 0.5932], ["O", "1a", 0.3368, 0.3776, 0.797], ["O", "1a", 0.4262, 0.1227, 0.4917], ["O", "1a", 0.4274, 0.808, 0.9963], ["O", "1a", 0.4403, 0.5443, 0.3624], ["O", "1a", 0.5408, 0.8902, 0.4878], ["O", "1a", 0.5865, 0.2019, 0.0253], ["O", "1a", 0.6088, 0.4895, 0.6906], ["O", "1a", 0.644, 0.625, 0.1973], ["O", "1a", 0.6818, 0.729, 0.9251], ["O", "1a", 0.6995, 0.4444, 0.4219], ["O", "1a", 0.8043, 0.9996, 0.3759], ["O", "1a", 0.8112, 0.2997, 0.8729], ["O", "1a", 0.8128, 0.0666, 0.0386], ["O", "1a", 0.8299, 0.2428, 0.5659], ["O", "1a", 0.9428, 0.0322, 0.7329], ["O", "1a", 0.9993, 0.4, 0.2441]], "relaxed_in": "r²SCAN+U (U = 3 eV on Cu, 2.4 eV on Ni and 1.7 eV on Mn)", "starting_structure": "a calculated one from the Materials Project"}, "ground_state": {"method": "r²SCAN+U", "program": "dft", "energy_above_hull_meV_per_atom": 64}, "notes_on_the_results": {"notes": ["By their coarse meshes of k-points, the list's energies can be several meV off.", "The crystal's relaxation began in space group R3 with 36 atoms in the primitive cell, and didn't keep that symmetry.", "The magnetic order is undecided, since the lowest states are too close to rank with confidence. One of them has a net moment of 3.0 μB per formula unit, and the values are for another. Spins are parallel out to 2.91 Å, and opposed in all of the Mn1–Mn3 pairs at 4.39 Å and in none of the Mn2–Ni pairs at 4.44 Å.", "This is the lowest state found from 72 collinear starts. The list's distances and energies, per Cu or Ni or Mn atom, are from rougher runs with fewer k-points, on the structure relaxed from parallel spins. With the full k-points, and relaxed only where that promised a gain, this state lies 2.0 meV per Cu or Ni or Mn atom below parallel spins. Relaxing this order promised next to no gain, so its structure is the one to which the parallel start relaxed. In the rougher runs, an opposed order at −2.0 meV per Cu or Ni or Mn atom has a gap in r²SCAN+U that is 0.21 eV wider than parallel spins'. The list leaves out further states, from −1.4 up.", "The electrons with a U may settle in several states, and this is the lowest that a search found in this cell. The orbitals with a U have less symmetry than the starting structure, and the atoms were free to follow. A run that starts from free atoms' orbitals, with high parallel spins, ends instead in a metal. That lies 24 meV per atom above the lowest state that a search of the orbitals finds, with both on a starting guess that a learned potential had relaxed and DFT hadn't."]}}